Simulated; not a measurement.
{"formula": "RbLi2CuSe2", "space_group": "I4/mmm", "property": "relaxed structure and formation energy", "method": {"name": "r²SCAN+rVV10", "program": "dft"}, "notes": ["A learned potential took the relaxation's first steps, and DFT finished it. No distortion of lower symmetry was looked for, except any that an order of spins or orbitals brings, so the crystal may be unstable against one.", "The hull is built from a list of measured and predicted phases of these elements, in the same method. Most of those were relaxed by a learned potential and then loosely by DFT, which in a few left the potential's cell as it was.", "In our tests the cohesive energies of 22 transition metals missed by 0.4 eV per atom on average, and a compound carries its elements' errors in proportion.", "The formation energy is relative to bcc Rb, bcc Li, fcc Cu and trigonal Se.", "Our list of phases has no other structure of this formula, so none was compared.", "r²SCAN+rVV10 puts Cu's and Ag's filled d levels too high, so such a compound's gap is typically 0.6 to 1.1 eV too narrow, and can close."], "values": {"formation_energy_eV_per_atom": -1.057, "energy_above_hull_meV_per_atom": 62, "cohesive_energy_eV_per_atom": 3.32, "band_gap_eV": 2.67, "gap_is_direct": false, "least_direct_gap_eV": 3.0, "density_g_per_cm3": 3.67, "volume_Å3_per_atom": 24.19, "magnetic_order": "none", "dimensions_of_bonding": 3, "is_polar": false, "nearest_neighbours_Å": {"Cu–Se": 2.21, "Li–Se": 2.6, "Rb–Cu": 3.26}, "neighbours": {"Rb": "4 Cu at 3.26 Å [square]", "Li": "4 Se at 2.60 Å [LiSe₄ tetrahedron, angles 103 to 125°]", "Cu": "2 Se at 2.21 Å (180° apart) and 4 Rb at 3.26 Å", "Se": "1 Cu at 2.21 Å and 4 Li at 2.60 Å [distorted SeCuLi₄ square pyramid]"}, "shortest_distances_of_other_pairs_Å": {"Li–Li": 3.26}, "lowest_mixture_of_other_formulas": [{"formula": "Li2Se", "space_group": "Fm-3m", "share_of_atoms": 0.333, "formation_energy_eV_per_atom": -1.42, "structure_is_from": "the Materials Project"}, {"formula": "RbLiSe", "space_group": "P4/nmm", "share_of_atoms": 0.333, "formation_energy_eV_per_atom": -1.394, "structure_is_from": "the Materials Project"}, {"formula": "RbCu2Se2", "space_group": "I4/mmm", "share_of_atoms": 0.278, "formation_energy_eV_per_atom": -0.65, "structure_is_by_analogy": true}, {"formula": "Cu", "share_of_atoms": 0.056}], "energy_above_that_mixture_meV_per_atom": 62}, "structure": {"cell": {"a": 4.604, "c": 13.695}, "sites": [["Rb", "2a", 0, 0, 0], ["Li", "4d", 0, 0.5, 0.25], ["Cu", "2b", 0, 0, 0.5], ["Se", "4e", 0, 0, 0.3383]], "relaxed_in": "r²SCAN+rVV10", "before_relaxation": {"source": "a calculated one, made by putting other elements into a structure from the Materials Project or the Crystallography Open Database and relaxing it with the learned potential PET-OMat", "space_group": "I4mm", "cell": {"a": 4.708, "c": 13.67}, "sites": [["Rb", "2a", 0, 0, 0], ["Li", "4b", 0, 0.5, 0.2452], ["Cu", "2a", 0, 0, 0.4933], ["Se", "2a", 0, 0, 0.3295], ["Se", "2a", 0, 0, 0.6573]]}}, "notes_on_the_results": {"notes": ["The crystal's relaxation began in space group I4mm with 6 atoms in the primitive cell, and ended within 0.03 Å of the higher symmetry of space group I4/mmm.", "Through its 4 Se, Li shares edges with 4 Li, and corners with 4 Li (Li–Se–Li 125°). That count leaves out Rb and Cu.", "No moments survive from a start with parallel spins.", "The band gap is indirect, from the zone-boundary point k = (0, 0, 1) to Γ. The least direct gap lies at the zone-boundary point k = (0, 0, 1). Here k is in the reciprocal axes of the conventional cell."], "on_the_method": {"known_error": "On compounds with a large volume per atom in our tests, it missed measured formation enthalpies by 0.06 eV per atom and volumes by 1.7% on average. Its competing phases and elements may have used any of our builds. Put on one zero, their energies agreed within 0.13 meV per atom in nine of ten, but about one magnetic run in fifty ended in another state."}}, "run_times": {"relaxation_and_ground_state": ["The learned potential PET-MAD, first guess at the structure, which DFT may not use (6 atoms): 15 s on 4 vCPUs (AMD EPYC).", "r²SCAN+rVV10 single point (6 atoms, 75 k-points, spin-polarised): 7 s on 4 vCPUs (AMD EPYC).", "r²SCAN+rVV10 relaxation, 2 runs (6 atoms): 10 s (256 k-points, 2 steps) and 14 s (75 k-points, 6 steps) on 4 vCPUs.", "r²SCAN+rVV10 single point with band energies, 2 runs (6 atoms, 75 k-points): 4 s (bands at 13 k-points) and 8 s (bands at 54 k-points) on 4 vCPUs (AMD EPYC).", "Together these used 3.9 vCPU-minutes."]}}